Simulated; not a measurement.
{"formula": "Ca2Ni4ZnP3", "space_group": "P-4m2", "property": "orbital make-up of the electronic states", "method": {"name": "r²SCAN, with Löwdin's projections of the states", "program": "our DFT code", "known_error": "In our tests on 61 crystals, our DFT code and VASP agreed within 0.05 eV on a centre and 1 point on a share nine times in ten, but another choice of orbitals often changes a share by 10 to 60% of itself, and typically moves a centre by 0.1 eV, or by 0.3 for an early metal's d and 0.7 for a metal's p."}, "notes": ["Our DFT code projects the states on free atoms' orbitals, made orthogonal by Löwdin's method, and our own script averages over energy, so counts and shares are approximate.", "A shell's centre is the mean energy of the middle 80% of its filled states, over all its element's atoms, and its marks are the means around their 10% and 90% points. Its count includes its share of the bonds, so a formally empty shell has one too.", "In our tests against measurement (in arXiv:1505.05245 and arXiv:2007.11150), r²SCAN put the d states of Zn and Cd 1.6 to 3.2 eV too high.", "Energies are from the Fermi level, and states are counted down to −12 eV, or −17 for Zn 3d and P 3p. A shell may have gaps between its marks, so its centre is a mean and needn't be a level. Weight in a distant band can pull a mark far out, and the centre too.", "Densities of states are of both spins, and are converged to about 5%, except beside narrow peaks and in dips. Those at the Fermi level are averaged over about 0.1 eV, so beside a steep edge they take in its tail.", "The rest of the states lies in shells that aren't named, such as most elements' outer s, or in no orbital, as between the atoms. Most metals' empty p shells aren't projected on, so their neighbours' counts and shares take in part of that weight.", "The empty d shell of Ca is projected on for the shares, and not for the counts.", "The d shell of Ca is wide enough to take in part of the neighbours' states, so its weight at the Fermi level can be too high."], "values": {"filled_shells": {"Ni 3d": {"electrons_per_atom": 9.0, "centre_eV": -2.21, "lower_mark_eV": -4.1, "upper_mark_eV": -0.9}, "Zn 3d": {"electrons_per_atom": 10.0, "centre_eV": -7.79, "lower_mark_eV": -8.0, "upper_mark_eV": -7.3}, "P 3p": {"electrons_per_atom": 4.2, "centre_eV": -4.33, "lower_mark_eV": -6.3, "upper_mark_eV": -1.0}}, "states_at_the_fermi_level_per_eV_per_atom": 0.53, "mean_states_per_eV_per_atom_in_ranges_from_the_fermi_level": {"−1.5 to 0 eV": 0.66, "−0.3 to 0 eV": 0.52, "0 to 0.3 eV": 0.5, "0 to 1.5 eV": 0.36}, "shares_at_the_fermi_level_percent": {"Ni 3d": 48, "P 3p": 22, "Ca 3d": 14, "the rest": 15}, "states_at_the_fermi_level_per_eV_per_atom_of_its_element": {"Ca 3d": 0.38, "Ni 3d": 0.64, "Zn 3d": 0.011, "P 3p": 0.4}}, "structure": {"cell": {"a": 3.933, "c": 9.36}, "sites": [["Ca", "2g", 0, 0.5, 0.2461], ["Ni", "1a", 0, 0, 0], ["Ni", "1b", 0.5, 0.5, 0], ["Ni", "2g", 0, 0.5, 0.6329], ["Zn", "1c", 0.5, 0.5, 0.5], ["P", "1d", 0, 0, 0.5], ["P", "2g", 0, 0.5, 0.8709]], "relaxed_in": "r²SCAN", "starting_structure": "a calculated one from the Alexandria database"}, "ground_state": {"method": "r²SCAN", "program": "our DFT code", "energy_above_hull_meV_per_atom": 44, "magnetic_order": "none"}, "notes_on_the_results": {"notes": ["Within 1.5 eV of the Fermi level the density of states, per eV and atom and averaged over about 0.1 eV, is highest (1.08) at the lower end of that range. Within 1.5 eV of the Fermi level it is lowest (0.26) at the upper end of that range."]}, "run_times": {"this_property": ["Our DFT code, r²SCAN single point with density of states, 2 runs (10 atoms, 324 k-points, 2,023-point k-mesh for the density of states): 18 to 29 s each on 16 vCPUs (AMD EPYC).", "Of these, the runs added for the analysis of the shells (methods run: r²SCAN) used 7.7 vCPU-minutes.", "Of these, the runs added for the analysis of the Fermi level (methods run: r²SCAN) used 4.8 vCPU-minutes.", "A calculation may also rest on runs that weren't added for it."]}}